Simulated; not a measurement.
{"formula": "CsSnIBr2", "space_group": "P4/mmm", "property": "electric field gradients and quadrupole couplings", "method": {"name": "r²SCAN+rVV10", "program": "dft", "known_error": "In our tests on 74 crystals, 83 quadrupole couplings of various elements lay typically 10% from the measured ones, and within 25% four times in five, though small ones can be far off."}, "notes": ["The gradients are for atoms at rest. Vzz is the tensor's principal value of largest size. A coupling is the size of eQVzz/h, for the isotope's tabulated quadrupole moment Q (Stone, IAEA, INDC(NDS)-0833, 2021).", "Spin–orbit coupling is left out, which can move the gradients at and beside Sn and I. In our tests it moved some heavy elements' by next to nothing, and Bi's in Bi₂Se₃ by over half.", "The remaining notes are on the crystal's structure and ground state.", "With spin–orbit coupling a gap in r²SCAN+rVV10 is usually too narrow, so it needn't be nearer the real one than the gap without."], "caution": "The crystal's structure or ground state is in some doubt; see the notes after the results.", "values": {"sites": {"Cs": {"Vzz_1e21_V_per_m2": 1.09, "asymmetry": 0.0, "isotope": "133Cs", "quadrupole_coupling_size_MHz": 0.09, "highest_NQR_line_MHz": 0.019}, "Sn": {"Vzz_1e21_V_per_m2": -1.81, "asymmetry": 0.0}, "I": {"Vzz_1e21_V_per_m2": 34.7, "asymmetry": 0.0, "isotope": "127I", "quadrupole_coupling_size_MHz": 576, "highest_NQR_line_MHz": 173}, "Br": {"Vzz_1e21_V_per_m2": 24.2, "asymmetry": 0.04, "Vzz_axis": "at right angles to c (towards a neighbouring Sn)", "isotope": "79Br", "quadrupole_coupling_size_MHz": 181, "highest_NQR_line_MHz": 90.4}}}, "structure": {"cell": {"a": 5.778, "c": 6.171}, "sites": [["Cs", "1a", 0, 0, 0], ["Sn", "1d", 0.5, 0.5, 0.5], ["I", "1c", 0.5, 0.5, 0], ["Br", "2e", 0, 0.5, 0.5]], "relaxed_in": "r²SCAN+rVV10", "starting_structure": "a calculated one from the Alexandria database"}, "ground_state": {"method": "r²SCAN+rVV10", "program": "dft", "energy_above_hull_meV_per_atom": 20, "magnetic_order": "none"}, "notes_on_the_results": {"notes": ["Among the atoms of Br, Vzz lies along 2 different directions.", "By Löwdin's projections, Br's p orbital along the axis of Vzz holds 1.62 electrons, and the two across it 1.90 each on average. These counts move charge from anions to cations, so they compare only between sites with like neighbours, and to about 0.03 electron. In our tests such counts followed large changes of a gradient, but not always those of about 10%.", "The remaining notes are on the crystal's structure and ground state.", "In r²SCAN+rVV10, a gap as narrow as this crystal's is often half the real one, or less."]}, "run_times": {"this_property": ["r²SCAN+rVV10 single point with electric field gradients (5 atoms, 192 k-points): 15 s on 4 vCPUs (Intel Xeon).", "r²SCAN+rVV10 single point (5 atoms, 192 k-points): 15 s on 4 vCPUs (Intel Xeon).", "Together these used 2.0 vCPU-minutes."]}}